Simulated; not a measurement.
{"formula": "CsYMnBr6", "space_group": "P312", "property": "magnetic ground state among collinear orders", "method": {"name": "r²SCAN+U+rVV10 (U = 1.7 eV on Mn)", "program": "dft", "known_error": "On oxides and halides with a U in our tests, it told rightly whether a magnet has a net moment or is an antiferromagnet in 158 of 184, missed measured ordered moments by 0.3 μB on average, and gave an order to 10 of 11 that really have none. Its competing phases and elements may have used any of our builds. Put on one zero, their energies agreed within 0.13 meV per atom in nine of ten, but about one magnetic run in fifty ended in another state."}, "notes": ["The moments are spins alone, and a site's is that within a sphere whose radius is about 0.4 of its atom's shortest bond.", "In our tests on five chlorides and bromides, the gap in r²SCAN with a U was up to 1.5 eV too narrow."], "caution": "Some of these results are doubtful; see the notes after them.", "structure": {"cell": {"a": 7.061, "c": 8.051}, "sites": [["Cs", "1a", 0, 0, 0], ["Y", "1d", "1/3", "2/3", 0.5], ["Mn", "1f", "2/3", "1/3", 0.5], ["Br", "6l", 0.3731, 0.0101, 0.3029]], "relaxed_in": "r²SCAN+U+rVV10 (U = 1.7 eV on Mn)", "starting_structure": "a calculated one from the Alexandria database"}, "values": {"magnetic_order": "ferromagnetic", "kind_of_order_is_decided_in_this_method": false, "net_moment_μB_per_formula_unit": 5.0, "magnetisation_T": 0.17, "site_moments_μB": {"Mn": 4.57}, "list_of_orders": [{"order": "spins opposed in 2/3 of the Mn–Mn pairs at 7.06 Å and all at 8.05 Å", "energy_meV_per_magnetic_atom": -0.2}, {"order": "spins opposed in 2/3 of the Mn–Mn pairs at 7.06 Å and none at 8.05 Å", "energy_meV_per_magnetic_atom": -0.2}, {"order": "spins opposed in none of the Mn–Mn pairs at 7.06 Å and all at 8.05 Å", "energy_meV_per_magnetic_atom": 0.0}, {"order": "parallel spins", "energy_meV_per_magnetic_atom": 0}]}, "ground_state": {"method": "r²SCAN+U+rVV10", "program": "dft", "energy_above_hull_meV_per_atom": 43}, "notes_on_the_results": {"notes": ["By their coarse meshes of k-points, the list's energies can be several meV off.", "The magnetic order is undecided, since the lowest states are too close to rank with confidence. One of them has opposed spins and no net moment, and the values are for another. The spins lie 7.1 Å or more apart and hardly couple, so they would be paramagnetic at all but the lowest temperatures.", "No state is clearly lower than this one, of those found from four collinear starts. The list's distances and energies, per Mn, are from rougher runs with fewer k-points, on the structure relaxed from parallel spins. With the full k-points, and relaxed only where that promised a gain, the best other state lies 0.2 meV per Mn lower. That is so slight that parallel spins are shown by convention. The gap depends on the order: in r²SCAN+U+rVV10 and on the same k-points, another state, with opposed spins and no net moment, has a gap that is 0.13 eV wider."]}}